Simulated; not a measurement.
{"formula": "MgWO4", "space_group": "P2/c", "property": "how the gap and the moments change with volume and pressure", "method": {"name": "a calculation under pressure, starting from the crystal as relaxed in r²SCAN", "program": "VASP 6.6.1", "run_in": "r²SCAN", "as_run": ["VASP calculated the response to pressure, in r²SCAN."], "in_general": "The crystal is held at 2% less and more volume, or 1% if its gap is narrow, with its shape and atoms relaxed, in the ground state's own method and magnetic order. The gap is that method's own, and not a hybrid's. No slope counts where the two sides differ widely, as when another band edge or spin state takes over. Our DFT code or VASP gives each cell's forces, stress, moments and levels. Our DFT code relaxes the atoms, and our own scripts do so for VASP, whose stress they correct for its cutoff. They also choose the cells and take differences."}, "structure": {"cell": {"a": 4.678, "b": 5.678, "c": 4.923, "beta": 90.52}, "sites": [["Mg", "2e", 0, 0.1702, 0.25], ["W", "2f", 0.5, 0.6823, 0.25], ["O", "4g", 0.2424, 0.1226, 0.5991], ["O", "4g", 0.2837, 0.3922, 0.0639]], "relaxed_in": "r²SCAN", "starting_structure": "a measured one from the Crystallography Open Database"}, "values": {"gap's_slope_with_the_logarithm_of_the_volume_in_eV": -1.0, "gap's_slope_with_pressure_in_meV_per_GPa": 6.6, "least_direct_gap's_slope_with_the_logarithm_of_the_volume_in_eV": -1.26, "growth_of_the_moments_for_1%_more_volume_in_%": null, "bulk_modulus_under_hydrostatic_pressure_in_GPa": 151}, "notes_on_the_results": {"notes": ["VASP calculated the response to pressure, in r²SCAN.", "Under pressure: with 2% less and more volume (steps of 0.02 in ln V), and the shape and atoms relaxed, the pressure changes by +3.17 and −2.87 GPa, which is a bulk modulus of 151 GPa. Each 1% of volume changes a by 0.36%, b by 0.38% and c by 0.26%.", "The r²SCAN gap changes by +20 meV when squeezed and by −20 meV when stretched, so dE/d ln V is −1.00 eV and dE/dP is 6.6 meV per GPa.", "The least direct gap changes by +26 meV when squeezed and by −25 meV when stretched, so its dE/d ln V is −1.26 eV and its dE/dP is 8.4 meV per GPa."]}, "run_times": {"this_calculation": ["The learned potential PET-OMat, finite-difference Hessian to precondition DFT's relaxation, 7 runs (12 atoms): 10 to 11 s each on 4 vCPUs (AMD EPYC), summing to 74 s.", "VASP, r²SCAN relaxation in a fixed cell, 7 runs (12 atoms, 300 k-points): from 3.9 min (2 steps) to 8.8 min (4 steps) on 16 vCPUs, summing to 39 min.", "VASP, r²SCAN single point with band energies, 3 runs (12 atoms, 72 k-points): from 86 s to 1.8 min (both of those: bands at 97 k-points) on 16 vCPUs (Intel Xeon), summing to 4.8 min.", "Together these used 12 vCPU-hours."]}}